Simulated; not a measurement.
{"formula": "CeAm2N3", "space_group": "Immm", "property": "relaxed structure and formation energy", "method": {"name": "r²SCAN", "program": "dft", "known_error": "On compounds of Pa to Cm in our tests, with or without rVV10, it missed over 50 measured formation enthalpies by 0.07 to 0.08 eV per atom and 147 volumes by 2.2% on average."}, "notes": ["DFT took every step of the relaxation. No distortion of lower symmetry was looked for, except any that an order of spins or orbitals brings, so the crystal may be unstable against one.", "The values with spin–orbit coupling rest on a further run, with no atom moved and the spins started along c. All the others leave it out. With Pa to Cm we haven't tested the coupling's effect on the formation energy against measurement, and it can differ much between functionals and between programs.", "The hull is built from a list of measured and predicted phases of these elements, in the same method. Most of those were relaxed by a learned potential and then loosely by DFT, which in a few left the potential's cell as it was.", "In our tests the cohesive energies of Th to Cm missed by up to 1 eV per atom.", "The density takes Am's mass number as 243.", "The states at the Fermi level are averaged over about 0.1 eV.", "A label such as N1 counts that element's sites, in the structure's order.", "The formation energy is relative to fcc Ce, distorted double hcp Am (antiferromagnetic in r²SCAN, unlike the real metal) and N₂ molecules.", "Nearly all the compounds of Am from which the hull is built are copies of like elements' compounds, so a missing competing phase is likelier than usual.", "r²SCAN leaves the 4f electron of trivalent Ce at the Fermi level, which can make an insulator a metal. A partly filled 4f shell has several states in r²SCAN, and a calculation can end in one that is up to 0.1 eV per atom above the lowest.", "A partly filled 5f shell has several states in r²SCAN, and a calculation can end in one that is up to 0.1 eV per atom above the lowest, with another gap and another ranking of the magnetic orders. In our tests, r²SCAN's volumes for metals with moments on americium ran from 4 to 15% too large. In our tests against measurement, r²SCAN bound trivalent americium too weakly, by about 0.8 eV for each Am atom, and tetravalent by 0.4. So it can make americium divalent where it really isn't.", "The moments on americium are the spins alone, without the orbital moment. In trivalent americium, the usual kind, the orbital moment cancels the spin, so americium may really have no moment.", "Americium has no stable isotope, so this crystal is radioactive.", "DFT can miss strong correlation in the 5f bands of americium, so the real states at the Fermi level may be quite different.", "r²SCAN can give a metal moments that are too large, or that the real one lacks, and can choose the wrong order.", "The moment on Ce is the spin alone, without the orbital moment, which opposes the spin and is usually larger."], "caution": "Some of these results are doubtful; see the notes after them.", "values": {"formation_energy_eV_per_atom": -1.43, "energy_above_hull_meV_per_atom": 8, "cohesive_energy_eV_per_atom": 5.25, "band_gap_eV": 0.0, "states_at_fermi_level_per_eV_per_atom": 0.89, "unenhanced_sommerfeld_coefficient_mJ_per_K2_per_mol_of_atoms": 2.09, "density_g_per_cm3": 11.59, "volume_Å3_per_atom": 15.95, "magnetic_order": "ferromagnetic", "kind_of_order_is_decided_in_this_method": true, "net_moment_μB_per_formula_unit": 12.98, "formation_energy_with_spin_orbit_eV_per_atom": -1.499, "band_gap_with_spin_orbit_eV": 0.0, "states_at_fermi_level_with_spin_orbit_per_eV_per_atom": 1.21, "dimensions_of_bonding": 3, "is_polar": false, "nearest_neighbours_Å": {"Ce–N": 2.49, "Am–N": 2.52}, "neighbours": {"Ce": "6 N (4 at 2.49 and 2 at 2.52 Å), 10 Am (2 at 3.54 and 8 at 3.57 Å) and 2 Ce at 3.57 Å [CeN₆ octahedron]", "Am": "6 N (2 at 2.52, 2 at 2.53 and 2 at 2.54 Å), 5 Ce (1 at 3.54 and 4 at 3.57 Å) and 7 Am (4 at 3.55, 2 at 3.57 and 1 at 3.58 Å) [AmN₆ octahedron]", "N1": "2 Ce at 2.52 Å and 4 Am at 2.53 Å", "N2": "2 Ce at 2.49 Å and 4 Am (2 at 2.52 and 2 at 2.54 Å)"}, "lowest_mixture_of_other_formulas": [{"formula": "CeAm4N5", "space_group": "R-3m", "share_of_atoms": 0.556, "formation_energy_eV_per_atom": -1.385, "structure_is_by_analogy": true}, {"formula": "CeAmN2", "space_group": "R-3m", "share_of_atoms": 0.444, "formation_energy_eV_per_atom": -1.504, "structure_is_by_analogy": true}], "energy_above_that_mixture_meV_per_atom": 8}, "structure": {"cell": {"a": 3.568, "b": 5.035, "c": 10.658}, "sites": [["Ce", "2a", 0, 0, 0], ["Am", "4i", 0, 0, 0.3321], ["N", "2d", 0.5, 0, 0.5], ["N", "4j", 0.5, 0, 0.1624]], "relaxed_in": "r²SCAN", "before_relaxation": {"source": "a guess, made by putting other elements into another crystal's structure, with its cell estimated from like compounds, by learned potentials and a fit to DFT's volumes", "space_group": "Immm", "cell": {"a": 3.543, "b": 5.003, "c": 10.593}, "sites": [["Ce", "2a", 0, 0, 0], ["Am", "4i", 0, 0, 0.333], ["N", "2d", 0.5, 0, 0.5], ["N", "4j", 0.5, 0, 0.1702]]}}, "notes_on_the_results": {"notes": ["Through its 6 N, Ce shares edges with 2 Ce and 10 Am, and corners with 2 Ce (Ce–N–Ce 180°) and 4 Am. Through its 6 N, Am shares edges with 5 Ce and 7 Am, and corners with 2 Ce and 4 Am (Am–N–Am 177 to 180°).", "Another structure of this formula, one built by analogy with a form of CeSm₂N₃, in space group C2/c, lies 1 meV per atom below the crystal, which counts as a tie, and has nearly the same volume.", "The relaxed crystal is itself among the listed phases, one built by analogy with a form of CePu₂N₃.", "Spin–orbit coupling's change in the states at the Fermi level is so large that it may come from a sharp peak in the density of states, and is then unreliable."]}, "run_times": {"relaxation_and_ground_state": ["r²SCAN single point, 7 runs (6 atoms, spin-polarised): from 65 s (120 k-points) to 2.7 min (576 k-points, light settings) on 4 vCPUs, summing to 14 min.", "r²SCAN single point, 13 runs (spin-polarised): from 20 s (12 atoms, 240 k-points, light settings) to 2.4 min (12 atoms, 480 k-points) on 16 vCPUs, summing to 16 min.", "r²SCAN relaxation, 3 runs (spin-polarised): from 83 s (6 atoms, 432 k-points, 8 steps) to 5.5 min (12 atoms, 6×6×6 k-mesh, 7 steps) on 16 vCPUs (Intel Xeon), summing to 11 min.", "r²SCAN single point with band energies, 2 runs (6 atoms, 960 k-points, spin-polarised): 79 s (bands at 408 k-points) and 1.8 min (bands at 19 k-points) on 16 vCPUs (Intel Xeon).", "r²SCAN single point with density of states (6 atoms, 243 k-points, 1,944-point k-mesh for the density of states, spin-polarised): 25 s on 16 vCPUs (Intel Xeon).", "r²SCAN+SOC single point with density of states (6 atoms, 243 k-points, 1,944-point k-mesh for the density of states): 3.3 min on 16 vCPUs (Intel Xeon).", "Together these used 10 vCPU-hours."]}}